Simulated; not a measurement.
{"formula": "InGeTe3", "space_group": "P-31m", "property": "point defect", "of": {"defect": "interstitial H"}, "method": {"name": "r²SCAN+rVV10 supercell at one k-point, searched from several starting structures in PBEsol, corrected for its size, and set against HSE06's band edges", "program": "VASP 6.6.1, with our DFT code for the band edges and the permittivity, and pydefect 0.10.1 for the correction", "known_error": "Hydrogen's levels were 0.07 eV from measured ones on average in eight semiconductors; formation energies were 0.5 eV off for Schottky and Frenkel pairs, nearly all in halides, and a like calculation of neutral oxygen vacancies was 0.8 eV off."}, "notes": ["Charges from +1 to −1 were calculated, in a supercell of 50 atoms whose images lie 10.2 Å apart. There, at one mean-value k-point, away from Γ, VASP relaxed twelve defect structures with PBEsol, and then, with r²SCAN+rVV10, the best at each charge that the defect held. A relaxation stops, often at its first step in the second functional, once it is predicted to gain under 4 meV more in the first or 8 meV in the second, and that gain is counted. One that runs out of steps may have up to 50 meV left. The size correction (after Kumagai and Oba) uses a static permittivity of 10 to 22 by axis.", "H₂ is taken as no richer than at 1000 K and 1 bar, and all else is at 0 K.", "Only its likeliest places were calculated, so a lower one may have been missed. Only the nearest neighbours are listed, so longer bonds may be left out.", "The remaining notes are on the crystal's structure and ground state.", "Without spin–orbit coupling, a narrow gap in r²SCAN+rVV10 of a compound of Sb, Te, Hg or Tl can be too wide as well as too narrow.", "With spin–orbit coupling a gap in r²SCAN+rVV10 is usually too narrow, so it needn't be nearer the real one than the gap without."], "structure": {"cell": {"a": 7.145, "c": 7.215}, "sites": [["In", "2c", "1/3", "2/3", 0], ["Ge", "2e", 0, 0, 0.1667], ["Te", "6k", 0.3468, 0, 0.2639]], "relaxed_in": "r²SCAN+rVV10", "starting_structure": "a calculated one, made by putting other elements into a structure from the Materials Project or the Crystallography Open Database and relaxing it with the learned potential PET-OMat"}, "values": {"host_band_gap_eV": 1.05, "stable_charges": [1, -1], "transition_levels": [{"charges": "+1/-1", "above_valence_band_eV": 0.89, "below_conduction_band_eV": 0.16}], "formation_energy_with_fermi_level_at_valence_band_top_eV": {"+1": 0.79, "-1": 2.57}, "formation_energy_with_fermi_level_in_mid_gap_eV": 1.31, "growth_for_these_energies": {"favours_the_defect": "most", "chemical_potentials_from_elements_at_0_K_eV": {"H": -0.71}, "in_equilibrium_with": ["H₂ gas at 1000 K and 1 bar"]}}, "ground_state": {"method": "r²SCAN+rVV10", "program": "our DFT code", "energy_above_hull_meV_per_atom": 0, "magnetic_order": "none"}, "notes_on_the_results": {"notes": ["Aligned by the mean electrostatic potential, HSE06's valence-band top lies 0.18 eV below r²SCAN+rVV10's, and its conduction-band bottom 0.14 eV above r²SCAN+rVV10's, whose gap is 0.73 eV with the supercell's settings. These values leave out spin–orbit coupling, which narrows the ground state's gap by 0.24 eV. Unless it is said below, a deep level stays put while those edges move, so its depth changes by that edge's shift.", "The level (+1/−1) takes more than one electron at once (negative U), and there the charge 0 lies 0.15 eV higher by a hydrogen-like estimate.", "At a charge of +1, it has 1 Te at 1.72 Å. At a charge of −1, it has 1 Ge at 1.57 Å, and one Ge atom has moved 0.7 Å towards it."]}, "run_times": {"this_property": ["Our DFT code, r²SCAN single point, 2 runs (10 atoms): 10 s (4×4×4 k-mesh) and 15 s (150 k-points) on 4 vCPUs (AMD EPYC).", "Our DFT code, r²SCAN single point with band energies (10 atoms, 81 k-points, bands at 65 k-points): 20 s on 16 vCPUs (Intel Xeon).", "Our DFT code, r²SCAN single point with band energies, 4 runs (10 atoms): from 11 s (4×4×4 k-mesh, bands at 4 k-points) to 24 s (81 k-points, bands at 54 k-points) on 4 vCPUs (AMD EPYC), summing to 68 s.", "Our DFT code, HSE06 single point with band energies (10 atoms, 4×4×4 k-mesh, bands at 5 k-points): 2.1 min on 16 vCPUs (AMD EPYC).", "Our DFT code, r²SCAN DFPT Γ-point phonons, permittivity and Born charges with their ground state (10 atoms, 81 k-points, further k-points of its own for the field's response): 75 s on 16 vCPUs (AMD EPYC).", "pydefect, finite-size charge corrections, 12 runs: 2 to 3 s each on 4 vCPUs, summing to 25 s.", "Its runs, timed or not, include those on the perfect crystal, and any on an element, but not those behind its hull of competing phases."]}}